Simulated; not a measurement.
{"formula": "Sr6RhN", "space_group": "C2/m", "property": "orbital make-up of the electronic states", "method": {"name": "r²SCAN+rVV10, with Löwdin's projections of the states", "program": "our DFT code", "known_error": "In our tests on 61 crystals, our DFT code and VASP agreed within 0.05 eV on a centre and 1 point on a share nine times in ten, but another choice of orbitals often changes a share by 10 to 60% of itself, and typically moves a centre by 0.1 eV, or by 0.3 for an early metal's d and 0.7 for a metal's p."}, "notes": ["Our DFT code projects the states on free atoms' orbitals, made orthogonal by Löwdin's method, and our own script averages over energy, so counts and shares are approximate.", "The remaining notes are on the crystal's structure and ground state.", "r²SCAN+rVV10 can give a metal moments that are too large, or that the real one lacks, and can choose the wrong order."], "caution": "The crystal's structure or ground state is in some doubt; see the notes after the results.", "structure": {"cell": {"a": 7.125, "b": 12.613, "c": 6.983, "beta": 108.01}, "sites": [["Sr", "4i", 0.2582, 0, 0.7209], ["Sr", "8j", 0.2201, 0.3554, 0.7412], ["Rh", "2a", 0, 0, 0], ["N", "2d", 0, 0.5, 0.5]], "relaxed_in": "r²SCAN+rVV10", "starting_structure": "a calculated one from the Alexandria database"}, "values": {"filled_shells": null, "shares_at_the_fermi_level_percent": null}, "ground_state": {"method": "r²SCAN+rVV10", "program": "our DFT code", "energy_above_hull_meV_per_atom": 71, "magnetic_order": "ferromagnetic", "kind_of_order_is_decided_in_this_method": false}, "notes_on_the_results": {"notes": ["A run for this analysis departs from the ground state's: a moment differs by 0.18 μB. So one of the two isn't converged, or they are in different states. For that reason its figures, which follow, don't count as the crystal's values. Filled states per atom, of the shells that this analysis covers, with their centre, and in brackets their mean energies around the 10% and the 90% mark: Rh 4d, 9.2 electrons at −1.62 eV (−1.88 to −1.32); N 2p, 4.9 electrons at −2.00 eV (−2.51 to −0.99). Energies are from the Fermi level, and states are counted down to −12 eV. A shell may have gaps between its marks, and a little weight in a distant band can pull either one far out.", "A run for this analysis departs from the ground state's: a moment differs by 0.18 μB. So one of the two isn't converged, or they are in different states. For that reason its figures, which follow, don't count as the crystal's values. States at the Fermi level, per eV and per atom of each element: Sr 4d 0.468, Rh 4d 0.108 and N 2p 0.206. So the states there are 68% Sr 4d, 3% Rh 4d, 5% N 2p and 25% in other orbitals. The d shell of Sr is wide enough to take in part of its neighbours' states, so its share can be too high. All the states, of both spins, per eV and atom: 0.518 at the Fermi level. Below it they average 0.719 over 0.3 eV and 0.682 over 1.5 eV, and above it 0.689 and 0.754. Within 1.5 eV of the Fermi level, and averaged over about 0.1 eV, that density is highest (2.59) at the lower end of that range. It is lowest (0.45) at −0.90 eV.", "The remaining notes are on the crystal's structure and ground state.", "The magnetic order is undecided, since no order with opposed spins was tried."]}, "run_times": {"this_property": ["Our DFT code, r²SCAN+rVV10 single point with density of states, 8 runs (8 atoms, 1,210-point k-mesh for the density of states, spin-polarised): from 1.7 min (6×6×6 k-mesh) to 4.0 min (648 k-points) on 16 vCPUs (AMD EPYC), summing to 20 min.", "Of these, the runs added for the analysis of the shells (methods run: r²SCAN+rVV10) used 2.9 vCPU-hours.", "Of these, the runs added for the analysis of the Fermi level (methods run: r²SCAN+rVV10) used 2.4 vCPU-hours.", "A calculation may also rest on runs that weren't added for it."]}}